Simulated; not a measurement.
{"formula": "NiAuGa", "space_group": "Cmcm", "property": "relaxed structure and formation energy", "method": {"name": "r²SCAN", "program": "dft", "known_error": "On alloys and other crystals with few anions or none in our tests, it missed measured formation enthalpies by 0.05 eV per atom and volumes by 1.5% on average. Its competing phases and elements may have used any of our builds. Put on one zero, their energies agreed within 0.13 meV per atom in nine of ten, but about one magnetic run in fifty ended in another state."}, "notes": ["A learned potential took the relaxation's first steps, and DFT finished it. No distortion of lower symmetry was looked for, except any that an order of spins or orbitals brings, so the crystal may be unstable against one.", "The values with spin–orbit coupling rest on a further run, with no atom moved. All the others leave it out.", "The hull is built from a list of measured and predicted phases of these elements, in the same method. Most of those were relaxed by a learned potential and then loosely by DFT, which in a few left the potential's cell as it was.", "In our tests the cohesive energies of 22 transition metals missed by 0.4 eV per atom on average, and a compound carries its elements' errors in proportion.", "The states at the Fermi level are averaged over about 0.1 eV.", "The formation energy is relative to ferromagnetic fcc Ni, fcc Au and α-Ga.", "Our list of phases has no other structure of this formula, so none was compared."], "values": {"formation_energy_eV_per_atom": -0.222, "energy_above_hull_meV_per_atom": 46, "cohesive_energy_eV_per_atom": 3.86, "band_gap_eV": 0.0, "states_at_fermi_level_per_eV_per_atom": 0.4, "unenhanced_sommerfeld_coefficient_mJ_per_K2_per_mol_of_atoms": 0.95, "density_g_per_cm3": 12.38, "volume_Å3_per_atom": 14.55, "magnetic_order": "none", "formation_energy_with_spin_orbit_eV_per_atom": -0.227, "band_gap_with_spin_orbit_eV": 0.0, "states_at_fermi_level_with_spin_orbit_per_eV_per_atom": 0.41, "dimensions_of_bonding": 3, "is_polar": false, "nearest_neighbours_Å": {"Ni–Ga": 2.45, "Ni–Au": 2.69}, "neighbours": {"Ni": "6 Ga (4 at 2.45 and 2 at 2.52 Å), 4 Ni (2 at 2.57 and 2 at 2.82 Å) and 2 Au at 2.69 Å [anticuboctahedron]", "Au": "2 Ni at 2.69 Å, 2 Ga at 2.71 Å and 6 Au (2 at 2.82 and 4 at 2.93 Å)", "Ga": "6 Ni (4 at 2.45 and 2 at 2.52 Å), 2 Au at 2.71 Å and 2 Ga at 2.82 Å"}, "lowest_mixture_of_other_formulas": [{"formula": "NiGa", "space_group": "P6/mmm", "share_of_atoms": 0.667, "formation_energy_eV_per_atom": -0.402, "structure_is_by_analogy": true}, {"formula": "Au", "share_of_atoms": 0.333}], "energy_above_that_mixture_meV_per_atom": 46}, "structure": {"cell": {"a": 2.817, "b": 15.839, "c": 3.913}, "sites": [["Ni", "4c", 0, 0.0526, 0.25], ["Au", "4c", 0, 0.6976, 0.25], ["Ga", "4c", 0, 0.421, 0.25]], "relaxed_in": "r²SCAN", "before_relaxation": {"source": "a calculated one from the Alexandria database", "space_group": "Cmcm", "cell": {"a": 2.872, "b": 15.932, "c": 3.962}, "sites": [["Ni", "4c", 0, 0.0526, 0.25], ["Au", "4c", 0, 0.6982, 0.25], ["Ga", "4c", 0, 0.4201, 0.25]]}}, "notes_on_the_results": {"notes": ["The NiGa in the mixture lies 41 meV per atom below a measured form, which is in space group Pm-3m (COD 1523760).", "No lower state came from starting with parallel or opposed spins."]}, "run_times": {"relaxation_and_ground_state": ["The learned potential PET-OMat, first guess at the structure, which DFT may not use (6 atoms): 9 s on 4 vCPUs (Intel Xeon).", "r²SCAN single point, 9 runs: from 7 s (6 atoms, 400 k-points, light settings) to 28 s (12 atoms, 200 k-points, spin-polarised, light settings) on 4 vCPUs (Intel Xeon), summing to 2.2 min.", "r²SCAN single point, 3 runs (12 atoms, spin-polarised, light settings): from 9 s to 16 s (both of those: 200 k-points) on 16 vCPUs (AMD EPYC), summing to 37 s.", "r²SCAN relaxation (6 atoms, 450 k-points, 7 steps): 21 s on 4 vCPUs (Intel Xeon).", "r²SCAN relaxation (6 atoms, 1,188 k-points, 5 steps): 12 s on 16 vCPUs (AMD EPYC).", "r²SCAN single point with band energies (6 atoms, 560 k-points, bands at 432 k-points): 8 s on 16 vCPUs (AMD EPYC).", "r²SCAN single point with density of states (6 atoms, 200 k-points, 1,600-point k-mesh for the density of states): 18 s on 4 vCPUs (AMD EPYC).", "r²SCAN+SOC single point with density of states (6 atoms, 200 k-points, 1,600-point k-mesh for the density of states): 19 s on 16 vCPUs (AMD EPYC).", "Together these used 32 vCPU-minutes."]}}